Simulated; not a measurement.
{"formula": "Y2Hf2O5Se2", "space_group": "I4/mmm", "property": "point defect", "of": {"defect": "Se on O's site", "site": ["O", "2a", 0, 0, 0]}, "method": {"name": "HSE06 supercell at one k-point, with the atoms held where r²SCAN left them after a search in PBEsol, and corrected for its size", "program": "VASP 6.6.1, with our DFT code for the band gap and the permittivities, and pydefect 0.10.1 for the correction"}, "notes": ["An electron that might trap itself beside it wasn't sought. Only the nearest neighbours are listed, so longer bonds may be left out.", "The remaining notes are on the crystal's structure and ground state.", "The gap in r²SCAN is typically 20 to 30% too narrow, by our tests.", "With spin–orbit coupling a gap in r²SCAN is usually too narrow, so it needn't be nearer the real one than the gap without."], "caution": "Some of these results are doubtful; see the notes after them.", "values": {"host_band_gap_eV": 3.1, "stable_charges": [0], "transition_levels": []}, "structure": {"cell": {"a": 3.944, "c": 24.362}, "sites": [["Y", "4e", 0, 0, 0.3343], ["Hf", "4e", 0, 0, 0.0796], ["O", "2a", 0, 0, 0], ["O", "8g", 0, 0.5, 0.1031], ["Se", "4e", 0, 0, 0.2065]], "relaxed_in": "r²SCAN", "starting_structure": "a calculated one, made by putting other elements into a structure from the Materials Project or the Crystallography Open Database and relaxing it with the learned potential PET-OMat"}, "ground_state": {"method": "r²SCAN", "program": "our DFT code", "energy_above_hull_meV_per_atom": 35, "magnetic_order": "none"}, "notes_on_the_results": {"notes": ["Charges from +2 to −2 were calculated, in a supercell of 99 atoms whose images lie 11.8 Å apart. There, at one mean-value k-point, away from Γ, VASP relaxed 15 defect structures with PBEsol, and then, with r²SCAN, the best at each charge that the defect held. A relaxation stops, often at its first step in the second functional, once it is predicted to gain under 4 meV more in the first or 8 meV in the second, and that gain is counted. One that runs out of steps may have up to 50 meV left. The size correction (after Kumagai and Oba) uses a static permittivity of 13.2 to 16.7 by axis. Of two sites it is on the one that is lowest at a charge of 0, by 1.10 eV in PBEsol. Its other charges were started only there, and on another site its levels may differ.", "VASP then ran HSE06 on one of the defect's structures and on the perfect cell, with the atoms held. Those are the states that were stable in r²SCAN or might become so, and the hybrid hasn't tested any other charge. The valence-band top is the perfect cell's highest level, moved by r²SCAN's step from its k-point to the true top, and the gap of 3.1 eV is HSE06's by our DFT code. These values leave out spin–orbit coupling, which narrows the ground state's gap by 0.14 eV.", "The defect is neutral at every Fermi level, with no level found in the gap. No positive state was found to be stable in the gap. No negative state was found to be stable in the gap.", "Counting from the valence-band top, the study from r²SCAN's energies, in the same gap, has no level in the gap.", "At a charge of 0, it has 2 Hf at 2.47 Å, where O had 2 Hf at 1.94 Å, and lies 1.1 Å off the site.", "HSE06 often makes so wide a gap too narrow, by a few tenths of an eV or, in the widest, by over 2 eV, so levels may lie further from one edge or both than is given, and one just inside the true gap may be missed."], "on_the_method": {"known_error": "This sort of defect wasn't checked systematically, but donors' levels deeper than 0.1 eV were 0.3 eV from measured ones on average, and anion vacancies' 0.5 eV."}}, "run_times": {"this_property": ["Our DFT code, HSE06 single point (11 atoms, 49 k-points): 27 s on 16 vCPUs (AMD EPYC).", "Our DFT code, r²SCAN single point with band energies (11 atoms, 144 k-points, bands at 4 k-points): 10 s on 4 vCPUs (AMD EPYC).", "Our DFT code, r²SCAN DFPT Γ-point phonons, permittivity and Born charges with their ground state (11 atoms, 100 k-points, further k-points of its own for the field's response): 35 s on 16 vCPUs (AMD EPYC).", "pydefect, finite-size charge corrections, 15 runs: 2 to 6 s each on 4 vCPUs (AMD EPYC), summing to 41 s.", "Its runs, timed or not, include those on the perfect crystal, and the semilocal search for the defect's structures."]}}